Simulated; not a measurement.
{"formula": "HfTiFe2", "space_group": "Fm-3m", "property": "optical response and colour of a metal", "method": {"name": "r²SCAN", "program": "dft", "known_error": "In our tests on 21 metals, its reflectance near 633 nm missed the measured one by 4 percentage points in the median, but by 19 to 28 in copper, TiN and AuAl₂, and in an earlier test by 38 in VN."}, "notes": ["The spectrum is that of independent particles, without local fields or spin–orbit coupling. The free electrons' damping isn't calculated, but taken as 0.1 eV. The transitions between bands are smeared by 0.1 eV, and their lifetimes, which would smooth peaks and dips, are left out.", "A reflectance is a flat surface's at normal incidence, and the colour is that of its mirror reflection in daylight. They and ε are means over polarisations. The film is free-standing and has that mean ε, and the sunlight is AM1.5G. The sphere is far smaller than the wavelength, and a value for a range is a mean over photon energy.", "The lowest plasmon is taken as the first energy at which ε₁ rises through zero with an ε₂ under 2, or under 5 if that zero is sharp. The strongest peak of energy loss can lie far higher. Over 8 eV ε₁ often grazes zero, so the plasmon can be many eV wide, and another zero could have counted. Its energy hasn't been tested against measurement.", "The remaining notes are on the crystal's structure and ground state.", "r²SCAN puts the magnetic metals Cr, Fe and Co too low in energy beside many of their compounds, so one that has been made can seem unstable, most of all where that element is among its competing phases."], "values": {"unscreened_plasma_energy_of_free_electrons_eV": 2.88, "lowest_plasmon_eV": 10.71, "interband_onset_eV": null, "reflectance_percent": {"450 nm": 57, "550 nm": 56, "633 nm": 56, "650 nm": 55}, "permittivity_at_633_nm": {"ε1": 19, "ε2": 30}, "interband_ε2": {"0.5 eV": 25, "0.75 eV": 23, "1 eV": 20, "1.25 eV": 19, "1.5 eV": 22, "2 eV": 32, "3 eV": 29, "5 eV": 12}, "colour_CIELAB": {"L*": 80, "a*": 2, "b*": -1, "C*": 2}, "sunlight_absorbed_by_an_opaque_piece_percent": 46, "daylight_through_a_10_nm_film_percent": 14, "absorption_of_a_small_sphere_in_water_um2_per_um3": {"400 to 700 nm": 7.6, "700 to 1350 nm": 3.2}, "mean_interband_ε2_from_800_to_2500_nm": 22}, "structure": {"cell": {"a": 6.071}, "sites": [["Hf", "4a", 0, 0, 0], ["Ti", "4b", 0.5, 0.5, 0.5], ["Fe", "8c", 0.25, 0.25, 0.25]], "relaxed_in": "r²SCAN", "starting_structure": "a calculated one from the Alexandria database"}, "ground_state": {"method": "r²SCAN", "program": "dft", "energy_above_hull_meV_per_atom": 72, "magnetic_order": "none"}, "notes_on_the_results": {"notes": ["The mean ε₁ first rises through zero at 0.61 eV, but with an ε₂ of 28 that is too damped to count as a plasmon. The lowest zero that is sharp, or has little loss, is the plasmon at 10.71 eV.", "Up to 8 eV, the mean ε₂ of the transitions between bands has local peaks of 33 at 2.1 eV and 16 at 5.4 eV. It is already over 1 at 0.3 eV, the lowest energy that is looked at, so no onset is given. A clear window, in which it stays under 1 just above the plasmon, is looked for only where the plasmon lies under 5 eV.", "Between 0.5 and 5 eV, a small sphere of it in water absorbs with its most prominent peak at 4.56 eV, where its cross-section for each volume is 50 μm² per μm³ and ε is −2.3 + 9.6i. The sphere's plasmon needs ε₁ near −3.5 and a small ε₂."]}, "run_times": {"this_property": ["r²SCAN single point with independent-particle optics (4 atoms, 1,024 k-points, 74 bands, k·p interpolation between the k-points): 20 s on 4 vCPUs (AMD EPYC)."]}}